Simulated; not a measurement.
{"what": "The least recoil energy that knocks HfF off a surface, as in sputtering and in the ion step of plasma atomic layer etching", "surface": "hydroxylated monoclinic HfO₂(001), with 7.6 bridging OH per nm², then modified (OH replaced by F: 6 in the cell, or 5.7 per nm²)", "kick": "It's given to the group HfF, led by its Hf, with ligands that it shared with its neighbours, along the outward normal. All its atoms get the same velocity, whereas a real collision usually hits one. Of a recoil of the Hf alone, only 90% would be the motion of the group as a whole, so its threshold could be quite different.", "series": "Other records change the material, its ending, the modifier, its coverage, the kicked atoms or the angle.", "method": "Born–Oppenheimer molecular dynamics in plane-wave PAW DFT, with r²SCAN in VASP, a cutoff of 400 eV and no dipole correction. It has Γ alone, Gaussian smearing of 0.08 eV, whose free energy it follows, and the PAW files F, H, Hf_pv and O.", "search": "The kicked atoms are given one common velocity, and the rest start still, at 0 K. Velocity Verlet moves them on VASP's forces, with no thermostat and a time step that keeps each move under about 0.1 Å. As bonds stretch, the electrons are solved again from spin-polarised starts, and a lower state is taken. A trial near the threshold then goes back to about where that state became the lower. The energy that it still gains is added to the outward motion of the kicked atoms and their ligands. A trial ends once the leading atom has turned back, or has come clear, with whatever it carries, by 2.5 Å more than the covalent radii's sum and at least 4 Å, or by 0.8 Å less once it's over the whole slab and pulled by under 0.2 eV/Å. One that does neither in 1.6 ps or 700 steps, or that nears the slab's next image, counts as not leaving. One that is clear counts as leaving if it has energy to spare. That is its kinetic energy along the normal, less the binding that remains and the numerical drift of the total energy, of which a hot molecule, or one with atoms that weren't kicked, is charged only its rise's share. The binding comes from the slab and the fragment calculated apart, each neutral and as it stands. Kicks are tried until one that takes it off and one that doesn't lie within 6%. That assumes that a stronger kick never does less, which can fail where the atom runs into others or can take them with it. Where that seemed likely, a weaker kick was tried too.", "limits": "This is one site and one direction, and counts only the first flight. What leaves is taken to be neutral, and the electrons stay in their lowest state that was found. Their total spin is free to change, which a real flight may be too quick for, and would then cost more. There are no vibrations, which would spread the threshold, and no spin–orbit coupling, which would lower it for a heavy open-shell atom. It isn't the ion energy at which sputtering begins, since an ion passes on only part of its energy, and that has to be turned outwards.", "check_against_measurements": "Three thresholds in r²SCAN were checked against electron-beam damage. A threshold's largest part is the energy to free an atom, which was checked by 24 elements' cohesive energies, without zero-point or spin–orbit terms. In r²SCAN those are a mean of 0.36 eV (6%) off, and the differences between elements 0.51 eV (25%), of which 94% have the right sign. The three thresholds meet the marks that were set beforehand, and those differences miss theirs, of 20%. Neither check has a surface of this sort, so it's unchecked.", "slab": "Hf₃₂F₆H₁₀O₆₆, over 106 Å². The slab was cut from the bulk crystal, with 4 trilayers, of which the lowest is held. Water was split on it, at places that were sought with the learned potential PET-MAD and ranked in r²SCAN+rVV10. Its back has the same ending, which is held too. The modified layer is the lowest, in r²SCAN+rVV10 in our DFT code, of those that learned potentials proposed after 9,332 trial structures. A plasma leaves a layer that is less ordered, and often thicker. Its lattice is r²SCAN+rVV10's, from our DFT code. Its free atoms were relaxed in r²SCAN in VASP, to a largest force of 0.02 eV/Å.", "threshold_in_r²SCAN": {"eV": 16.0, "between_eV": [15.55, 16.4], "found": "as the middle of those two kicks, to within 2.7%", "the_Hf_leaves_just_above_it_as": "HfF₂O"}, "the_kicked_atoms": {"about": "In r²SCAN, before the kick. Bonds are judged by distance, up to 1.25 times the covalent radii's sum, but none is counted between a compound's cations, and only one for an H on a non-metal. Bader's charges scatter by about 0.1 e between like atoms.", "kicked_mass_Da": 197.5, "depth_of_the_Hf_under_the_highest_atom_Å": 1.16, "bonds_to_the_rest_Å": {"Hf–O": [1.94, 2.02, 2.08, 2.15], "Hf–F": [2.12], "F–Hf": [2.17]}, "bonds_within_the_group_Å": {"Hf–F": [2.1]}, "in_the_way": "Going straight, a kicked Hf would pass 1.71 Å from O 104. They're 1.94 Å apart at rest, and their covalent radii sum to 2.41. That atom is carried off too.", "Bader_charges_e": {"the_kicked_Hf": 2.62, "the_whole_group": 1.87, "mean_of_the_atoms_that_hold_it": {"F": -0.76, "Hf": 2.65, "O": -1.29}}, "the_slab's_gap_on_these_k_points_eV": 4.85}, "frozen_removal_energy": {"about": "The energy to take the kicked atoms far away with every atom frozen, theirs and the slab's, as single points on the r²SCAN structure. The slab and the free atoms are each neutral, and each the lowest that a few starting spins led to. The other methods start from r²SCAN's electronic states, and only rVV10 has long-range dispersion. Nothing relaxes, so it's more than a desorption energy.", "eV": {"r²SCAN": 20.67, "r²SCAN+rVV10": 21.08, "PBEsol": 20.68, "RPBE": 18.04, "HSE06": 20.48}, "the_methods": "agree that it costs energy", "spread_eV": 3.04, "spread_%_of_r²SCAN's": 14.7, "moments_in_r²SCAN_μB": {"free HfF": 1, "the slab that is left": 3.0}}, "trials_in_r²SCAN": [{"kick_eV": 15.55, "outcome": "the Hf turned back", "after_fs": 313, "steps_calculated": 209, "highest_rise_of_the_group's_centre_Å": 3.43, "drift_of_the_total_energy_%_of_the_kick": 5.5}, {"kick_eV": 16.4, "outcome": "HfF₂O leaves", "after_fs": 262, "steps_calculated": 175, "highest_rise_of_the_group's_centre_Å": 4.27, "binding_that_remains_eV": 0.34, "spare_eV": 0.36, "drift_of_the_total_energy_%_of_the_kick": 4.9}, {"kick_eV": 17.54, "outcome": "HfF₂O leaves", "after_fs": 210, "steps_calculated": 140, "highest_rise_of_the_group's_centre_Å": 4.44, "kinetic_energy_along_the_normal_eV": 2.57, "binding_that_remains_eV": 0.36, "spare_eV": 1.99, "drift_of_the_total_energy_%_of_the_kick": 3.6}, {"kick_eV": 29.24, "outcome": "HfF₂O leaves", "after_fs": 124, "steps_calculated": 83, "highest_rise_of_the_group's_centre_Å": 4.96, "kinetic_energy_along_the_normal_eV": 14.26, "binding_that_remains_eV": 0.23, "spare_eV": 13.72, "drift_of_the_total_energy_%_of_the_kick": 1.6}], "the_slowest_flight_that_left": {"about": "In r²SCAN, after the kick of 16.4 eV. The rise, the kinetic energy and the pull are along the normal, for the centre of mass of the kicked atoms with any ligands that hung on them, less any that have broken away. Their moment is that within the PAW spheres, which hold only part of it.", "columns": ["fs", "rise_Å", "kinetic_energy_eV", "the_cell's_potential_energy_eV", "pull_back_eV_per_Å", "moment_μB"], "rows": [[13.3, 0.52, 14.16, 1.89, 6.29, 0.0], [28.3, 1.04, 11.11, 3.97, 5.34, 0.0], [43.3, 1.51, 8.74, 5.91, 4.96, 0.0], [62.8, 2.03, 6.12, 8.53, 5.75, 0.0], [85.3, 2.5, 3.1, 10.49, 5.44, 0.0], [118.3, 3.01, 2.12, 10.21, 2.81, 0.0], [161.8, 3.51, 0.8, 11.01, 1.29, 0.0], [223.3, 4.0, 0.49, 11.95, 2.02, 0.0]], "hardest_pull_eV_per_Å": 6.83, "at_a_rise_of_Å": 2.31, "as_HfF₂O_comes_clear": {"angle_from_the_normal_deg": 21, "kinetic_energy_of_its_sideways_motion_eV": 0.14, "kinetic_energy_of_its_rotation_and_vibration_eV": 1.61, "kinetic_energy_of_the_slab_eV": 2.89, "largest_move_of_an_atom_of_the_slab_Å": 2.07}}, "tests_of_the_method": {"The frozen removal energy in r²SCAN on a shifted 2×2 mesh": {"eV": 20.72, "difference_eV": 0.04, "difference_%": 0.2}, "The frozen removal energy in r²SCAN with harder or semicore PAW files at 600 eV": {"eV": 20.51, "difference_eV": -0.16, "difference_%": -0.8}}, "structure": {"about": "In Å, with atoms counted from 0.", "cell": [[10.179, 0.0, 0.0], [0.0, 10.368, 0.0], [0.0, 0.0, 24.9]], "symbols": ["H", "H", "H", "H", "O", "O", "O", "O", "H", "H", "H", "H", "O", "O", "O", "O", "O", "O", "O", "O", "Hf", "Hf", "Hf", "Hf", "Hf", "Hf", "Hf", "Hf", "O", "O", "O", "O", "O", "O", "O", "O", "O", "O", "O", "O", "O", "O", "O", "O", "Hf", "Hf", "Hf", "Hf", "Hf", "Hf", "Hf", "Hf", "O", "O", "O", "O", "O", "O", "O", "O", "O", "O", "O", "O", "O", "O", "O", "O", "Hf", "Hf", "Hf", "Hf", "Hf", "Hf", "Hf", "Hf", "O", "O", "O", "O", "O", "O", "O", "O", "O", "O", "O", "O", "O", "O", "O", "O", "Hf", "Hf", "Hf", "Hf", "Hf", "Hf", "Hf", "Hf", "O", "O", "O", "O", "O", "O", "H", "F", "F", "F", "H", "F", "F", "F"], "positions": [[8.379, 7.145, 2.0], [3.289, 7.146, 2.0], [3.292, 1.962, 2.0], [8.381, 1.962, 2.001], [8.919, 6.507, 2.472], [3.829, 6.508, 2.472], [8.92, 1.324, 2.473], [3.831, 1.323, 2.473], [0.564, 5.377, 2.64], [0.565, 0.193, 2.641], [5.654, 0.192, 2.641], [5.653, 5.374, 2.643], [9.429, 9.07, 2.774], [4.34, 9.07, 2.774], [9.429, 3.885, 2.775], [4.339, 3.886, 2.775], [1.187, 5.975, 3.099], [6.277, 0.791, 3.099], [1.188, 0.791, 3.1], [6.276, 5.973, 3.1], [2.993, 4.966, 3.691], [8.083, 4.966, 3.691], [2.994, 10.15, 3.691], [8.083, 10.15, 3.691], [10.158, 7.59, 3.924], [5.069, 7.59, 3.924], [10.158, 2.406, 3.924], [5.069, 2.406, 3.925], [1.733, 8.621, 4.218], [6.823, 8.621, 4.218], [6.823, 3.437, 4.218], [1.733, 3.438, 4.218], [3.592, 6.409, 5.028], [8.681, 6.409, 5.028], [3.591, 1.225, 5.029], [8.681, 1.225, 5.029], [4.026, 9.073, 5.313], [9.115, 3.889, 5.314], [4.026, 3.889, 5.314], [9.115, 9.074, 5.314], [0.817, 6.822, 5.824], [5.907, 6.822, 5.823], [5.907, 1.638, 5.823], [0.817, 1.638, 5.825], [7.547, 7.954, 6.194], [2.458, 7.953, 6.194], [7.548, 2.77, 6.195], [2.458, 2.769, 6.194], [4.702, 5.406, 6.651], [9.791, 5.405, 6.653], [4.702, 0.221, 6.651], [9.791, 0.221, 6.653], [6.381, 4.249, 6.95], [1.291, 9.432, 6.95], [6.381, 9.433, 6.95], [1.291, 4.248, 6.95], [8.227, 6.516, 7.591], [3.137, 6.515, 7.589], [8.227, 1.331, 7.592], [3.137, 1.331, 7.589], [3.617, 9.029, 7.884], [8.705, 9.031, 7.885], [8.705, 3.846, 7.885], [3.617, 3.844, 7.884], [0.376, 6.103, 8.509], [5.467, 0.924, 8.502], [5.467, 6.108, 8.502], [0.376, 0.918, 8.51], [2.051, 10.126, 8.811], [2.051, 4.942, 8.811], [7.139, 10.126, 8.813], [7.139, 4.942, 8.813], [9.378, 7.581, 9.266], [4.292, 7.582, 9.263], [9.378, 2.397, 9.266], [4.292, 2.397, 9.263], [0.848, 8.706, 9.628], [5.935, 8.711, 9.629], [5.935, 3.527, 9.629], [0.848, 3.522, 9.628], [2.728, 6.452, 10.158], [7.797, 6.456, 10.164], [2.728, 1.267, 10.158], [7.797, 1.272, 10.164], [8.26, 9.111, 10.458], [3.157, 9.116, 10.454], [8.26, 3.927, 10.458], [3.157, 3.932, 10.454], [10.111, 6.909, 11.211], [5.043, 6.863, 11.215], [10.111, 1.724, 11.211], [5.043, 1.679, 11.215], [6.766, 7.936, 11.535], [1.638, 7.964, 11.539], [6.766, 2.752, 11.535], [1.638, 2.78, 11.54], [8.808, 0.246, 11.792], [3.719, 0.253, 11.768], [3.719, 5.438, 11.768], [8.808, 5.431, 11.792], [0.419, 9.556, 12.364], [0.419, 4.372, 12.364], [7.576, 6.598, 12.704], [2.381, 6.511, 12.678], [2.381, 1.327, 12.678], [7.576, 1.413, 12.704], [1.036, 4.969, 12.838], [5.408, 4.247, 12.231], [2.865, -1.276, 12.926], [7.831, -1.213, 12.908], [1.036, 10.153, 12.838], [7.831, 3.971, 12.908], [5.408, -0.937, 12.231], [2.865, 3.908, 12.926]], "held_atoms": [0, 1, 2, 3, 4, 5, 6, 7, 8, 9, 10, 11, 12, 13, 14, 15, 16, 17, 18, 19, 20, 21, 22, 23, 24, 25, 26, 27, 28, 29, 30, 31, 32, 33, 34, 35], "kicked_atoms": [97, 108], "direction_of_the_kick": [0, 0, 1], "moves_of_over_0.2_Å_by_the_end_of_the_trial_at_16.4_eV": {"Hf 70": [-0.08, -0.03, 0.19], "Hf 73": [-0.13, 0.04, 0.17], "O 78": [0.02, 0.16, 0.29], "O 79": [-0.14, 0.18, 0.11], "O 80": [-0.01, -0.07, 0.21], "O 81": [0.06, -0.2, 0.1], "O 83": [0.07, -0.08, 0.23], "O 84": [0.03, -0.18, 0.25], "O 86": [0.09, -0.19, 0.29], "O 88": [0.11, -0.28, -0.03], "O 89": [-0.15, 0.07, 0.13], "O 90": [0.22, -0.25, 0.12], "O 91": [0.02, 0.23, 0.0], "Hf 92": [0.04, -0.25, -0.01], "Hf 94": [-0.05, -0.02, 0.29], "Hf 95": [-0.01, 0.12, -0.27], "Hf 97": [0.51, 0.15, 4.4], "Hf 98": [-0.04, 0.04, 0.21], "Hf 99": [0.14, -0.15, 0.19], "O 100": [-0.14, -0.39, 0.4], "O 101": [0.0, -0.24, 0.24], "O 102": [0.34, 0.13, 0.12], "O 103": [0.16, 0.26, 0.21], "O 104": [0.09, -0.59, 3.83], "O 105": [0.2, 0.0, 0.26], "H 106": [-0.11, -0.7, 0.59], "F 107": [-0.13, 0.19, 0.42], "F 108": [2.29, 3.23, 3.06], "F 109": [-1.54, 0.1, -0.27], "H 110": [-1.16, -1.62, 0.54], "F 111": [-0.17, 0.22, 0.22], "F 112": [-0.17, 0.07, 5.22], "F 113": [0.0, -0.38, -0.05]}}, "run_times": ["r²SCAN relaxation in VASP (114 atoms): 533 s on 32 vCPUs (AMD EPYC).", "single point in VASP (r²SCAN), 9 runs (110 to 114 atoms): 103 to 1,581 s each on 32 vCPUs (AMD EPYC, Intel Xeon).", "single points of a free atom or molecule in VASP, in several spin states (r²SCAN), 5 runs (2 to 4 atoms): 77 to 325 s each on 16 vCPUs (AMD EPYC, Intel Xeon).", "a leg of a r²SCAN trajectory in VASP, 9 runs (114 atoms): 327 to 4,633 s each on 32 vCPUs (AMD EPYC, Intel Xeon).", "single points in VASP (r²SCAN, r²SCAN+rVV10, PBEsol, RPBE), 2 runs (112 to 114 atoms): 171 to 622 s each on 32 vCPUs (AMD EPYC, Intel Xeon).", "single points of a free atom or molecule in VASP, in several spin states (r²SCAN, r²SCAN+rVV10, PBEsol, RPBE) (2 atoms): 142 s on 16 vCPUs (AMD EPYC).", "r²SCAN single point in VASP, with Bader's charges by critic2 (114 atoms): 128 s on 32 vCPUs (AMD EPYC).", "single points in VASP (r²SCAN, HSE06), 2 runs (112 to 114 atoms): 688 to 1,558 s each on 32 vCPUs (AMD EPYC, Intel Xeon).", "single points of a free atom or molecule in VASP, in several spin states (r²SCAN, HSE06) (2 atoms): 204 s on 16 vCPUs (Intel Xeon)."]}